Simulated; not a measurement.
{"formula": "HfCo4Sn6", "space_group": "I-42m", "property": "electric field gradients and quadrupole couplings", "method": {"name": "r²SCAN", "program": "dft", "known_error": "In our tests on 74 crystals, none a known magnet or with a U, 83 quadrupole couplings lay typically 10% from the measured ones, but small ones can be far off, and in four salts with nearly degenerate d orbitals Fe's Mössbauer splittings were mostly 1.6 to 3 times too large."}, "notes": ["The gradients are for atoms at rest. Vzz is the tensor's principal value of largest size. A coupling is the size of eQVzz/h, for the isotope's tabulated quadrupole moment Q (Stone, IAEA, INDC(NDS)-0833, 2021). A site's number counts its element's sites in the structure's order.", "Spin–orbit coupling is left out, which can move the gradients at and beside Hf and Sn. In our tests it moved some heavy elements' by next to nothing, and Bi's in Bi₂Se₃ by over half.", "The gradients are those of the magnetic state, whose order, uneven filling of the orbitals or slight distortion can give a site a gradient or an asymmetry that the structure's symmetry forbids. Where it makes a site's atoms differ, the largest is given. An NQR line leaves out the hyperfine field of that order, which would split it.", "The remaining notes are on the crystal's structure and ground state.", "r²SCAN puts the magnetic metals Cr, Fe and Co too low in energy beside many of their compounds, so one that has been made can seem unstable, most of all where that element is among its competing phases. r²SCAN puts grey tin, the reference for Sn, about 0.1 eV per atom too far below white tin, the metal (against the real difference in Mehl et al., arXiv:2010.07168). So a metal's formation energy can be about 0.1 eV too high for each Sn atom, as our fit to measured intermetallics also finds, with a wide scatter. That changes its energy above the hull only where elemental Sn is a competing phase."], "caution": "Some of these results are doubtful; see the notes after them.", "values": {"sites": {"Hf": {"Vzz_1e21_V_per_m2": 11.3, "asymmetry": 0.0, "isotope": "177Hf", "quadrupole_coupling_size_MHz": 924, "highest_NQR_line_MHz": 198}, "Co": {"Vzz_1e21_V_per_m2": -2.19, "asymmetry": 0.11, "Vzz_axis": "at 72° to its shortest bond (to Sn)", "isotope": "59Co", "quadrupole_coupling_size_MHz": 22.2, "highest_NQR_line_MHz": 4.76}, "Sn1": {"Vzz_1e21_V_per_m2": 29.8, "asymmetry": 0.45}, "Sn2": {"Vzz_1e21_V_per_m2": -21.9, "asymmetry": 0.26}}}, "structure": {"cell": {"a": 6.57, "c": 9.32}, "sites": [["Hf", "2a", 0, 0, 0], ["Co", "8i", 0.1847, 0.1847, 0.4316], ["Sn", "4c", 0, 0.5, 0], ["Sn", "8i", 0.1623, 0.1623, 0.7124]], "relaxed_in": "r²SCAN", "starting_structure": "a calculated one from the Alexandria database"}, "ground_state": {"method": "r²SCAN", "program": "dft", "energy_above_hull_meV_per_atom": 165, "magnetic_order": "ferromagnetic", "kind_of_order_is_decided_in_this_method": false}, "notes_on_the_results": {"notes": ["Among the atoms of Co, Vzz lies along 4 different directions.", "By Löwdin's projections, Co's d orbitals hold 8.12 electrons, and dxy + dx²−y² − (dxz + dyz)/2 − dz² is −0.11, with z along the axis of Vzz. These counts move charge from anions to cations, so they compare only between sites with like neighbours, and to about 0.03 electron. A positive imbalance makes Vzz more positive, but uneven p orbitals, which aren't counted, often outweigh it.", "At Hf, Sn1 and Sn2, a coarser mesh of k-points may change the gradient by up to a quarter, or by 0.04 × 10²¹ V/m² where it is small.", "The remaining notes are on the crystal's structure and ground state.", "The magnetic order is undecided, since the lowest states are too close to rank with confidence. DFT often gives a metal weak moments that the real one lacks, so this one's may not be real."]}, "run_times": {"this_property": ["r²SCAN single point with electric field gradients, 2 runs (11 atoms, spin-polarised): 36 s (432 k-points) and 86 s (10×10×10 k-mesh) on 16 vCPUs (AMD EPYC).", "r²SCAN single point (11 atoms, 432 k-points, spin-polarised): 93 s on 16 vCPUs (Intel Xeon).", "Together these used 57 vCPU-minutes."]}}